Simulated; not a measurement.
{"formula": "CeAl2", "space_group": "Fd-3m", "property": "relaxed structure and ground state", "method": {"name": "PBE+D3", "program": "dft", "in_general": "The crystal is relaxed with density functional theory in a plane-wave PAW code, using PBE+D3, with spin. That is PBE, a GGA functional, with the D3(BJ) correction for dispersion forces. DFT starts from a learned potential's guess (PET-MAD or PET-OMat) where that lies near the starting structure, and from the starting structure too where the guess goes far. A few collinear magnetic orders are tried wherever a moment survives, and the relaxation keeps the starting symmetry unless such an order lowers it. All this is at 0 K, for perfectly ordered crystals, without zero-point energy, spin–orbit coupling or a Hubbard U."}, "notes": ["Ce's 4f electrons are in the valence. Functionals often place such levels poorly, and we haven't tested PBE+D3 on them."], "structure": {"origin_choice": 2, "cell": {"a": 7.847}, "sites": [["Ce", "8a", 0.125, 0.125, 0.125], ["Al", "16d", 0.5, 0.5, 0.5]], "relaxed_in": "PBE+D3", "starting_structure": "a measured one from the Crystallography Open Database", "before_relaxation": {"space_group": "Fd-3m", "origin_choice": 2, "cell": {"a": 8.05}, "sites": [["Ce", "8a", 0.125, 0.125, 0.125], ["Al", "16d", 0.5, 0.5, 0.5]]}}, "values": {"volume_Å3_per_atom": 20.13, "density_g_per_cm3": 5.34, "formation_energy_eV_per_atom": -0.433, "band_gap_eV": 0.0, "magnetic_order": "ferromagnetic", "net_spin_moment_μB_per_formula_unit": 0.84, "largest_atomic_spin_moment_μB": 0.68}, "measured": ["Measured at an unlisted temperature: a = 8.050 Å (Lees and Coles, Journal of Magnetism and Magnetic Materials 116, 386, 1992; COD 1540243). The relaxed volume is 7.4% smaller."], "notes_on_the_results": {"notes": ["Relaxed CeAl₂: space group Fd-3m, 6 atoms in the primitive cell, 20.13 Å³ per atom, 5.34 g/cm³", "Neighbours: Ce has 12 Al at 3.25 Å and 4 Ce at 3.40 Å. Al has 6 Al at 2.77 Å and 6 Ce at 3.25 Å [icosahedron].", "Formation energy: −0.433 eV per atom, from fcc Ce (space group Fm-3m) and fcc Al (space group Fm-3m).", "Magnetism: ferromagnetic, with a net moment of 0.84 μB per formula unit (μ₀M = 0.163 T). The moments within atomic spheres, whose radii are about 0.4 of each atom's shortest bond and so grow with it, are Ce 0.68 μB.", "This is the lowest state found from seven collinear starts. On the structure relaxed from parallel spins, rougher runs with fewer k-points give the states these energies in meV per Ce, by the share of Ce–Ce pairs that are opposed: parallel, 0; 1/4 at 3.40 Å and 3/4 at 6.51 Å (0.4 μB on Ce), +13.5; 1/4 at 3.40 Å and 7/12 at 6.51 Å (0.5 μB on Ce), +13.7; half at 3.40 Å and half at 6.51 Å (0.4 μB on Ce), +14.9. With the full k-points, and relaxed only where that promised a gain, the best other state lies 12.9 meV per Ce higher. The list leaves out the state without moments, which lies at +15.8.", "Band gap (PBE+D3): none, so it is a metal. The density of states at the Fermi level, averaged over about 0.1 eV, is 1.92 per eV per atom. Its spin polarisation is 54%, in favour of the majority spin."]}, "run_times": {"this_calculation": ["PBE+D3 single point, 12 runs: from 5 s (6 atoms, 7×7×7 k-mesh, light settings) to 2.1 min (12 atoms, 216 k-points, spin-polarised, light settings) on 4 vCPUs (Intel Xeon), summing to 6.9 min.", "PBE+D3 single point, 2 runs (spin-polarised): 58 s (12 atoms, 512 k-points) and 93 s (24 atoms, 108 k-points, light settings) on 16 vCPUs (Intel Xeon).", "PBE+D3 relaxation (6 atoms, 7×7×7 k-mesh, spin-polarised, 4 steps): 37 s on 4 vCPUs (Intel Xeon).", "PBE+D3 single point with band energies (6 atoms, 1,024 k-points, bands at 72 k-points, spin-polarised): 21 s on 4 vCPUs (Intel Xeon).", "s-dftd3, D3 dispersion energies at several volumes (6 atoms): 1 s on 4 vCPUs (AMD EPYC).", "Together these used 72 vCPU-minutes."]}}